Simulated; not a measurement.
{"formula": "SrMgRhZn", "space_group": "R3m", "property": "electric field gradients and quadrupole couplings", "method": {"name": "r²SCAN", "program": "dft", "known_error": "In our tests on 74 crystals, 83 quadrupole couplings of various elements lay typically 10% from the measured ones, and within 25% four times in five, though small ones can be far off."}, "notes": ["The gradients are for atoms at rest. Vzz is the tensor's principal value of largest size. A coupling is the size of eQVzz/h, for the isotope's tabulated quadrupole moment Q (Stone, IAEA, INDC(NDS)-0833, 2021)."], "caution": "Some of these results are doubtful; see the notes after them.", "values": {"sites": {"Sr": {"Vzz_1e21_V_per_m2": -6.22, "asymmetry": 0.0, "isotope": "87Sr", "quadrupole_coupling_size_MHz": 45.9, "highest_NQR_line_MHz": 7.65}, "Mg": {"Vzz_1e21_V_per_m2": 1.95, "asymmetry": 0.0, "isotope": "25Mg", "quadrupole_coupling_size_MHz": 9.37, "highest_NQR_line_MHz": 2.81}, "Rh": {"Vzz_1e21_V_per_m2": 2.02, "asymmetry": 0.0}, "Zn": {"Vzz_1e21_V_per_m2": 7.02, "asymmetry": 0.0, "Vzz_axis": "along c", "isotope": "67Zn", "quadrupole_coupling_size_MHz": 20.7, "highest_NQR_line_MHz": 6.21}}}, "structure": {"cell": {"a": 4.403, "c": 17.132}, "sites": [["Sr", "3a", 0, 0, 0], ["Mg", "3a", 0, 0, 0.188], ["Rh", "3a", 0, 0, 0.8021], ["Zn", "3a", 0, 0, 0.4618]], "relaxed_in": "r²SCAN", "starting_structure": "a calculated one from the Alexandria database"}, "ground_state": {"method": "r²SCAN", "program": "dft", "energy_above_hull_meV_per_atom": 83, "magnetic_order": "none"}, "notes_on_the_results": {"notes": ["At Sr, Mg and Rh, a coarser mesh of k-points may change the gradient by up to a quarter, or by 0.04 × 10²¹ V/m² where it is small."]}, "run_times": {"this_property": ["r²SCAN single point with electric field gradients, 2 runs (4 atoms): 15 s (5,324 k-points) and 28 s (12,800 k-points) on 16 vCPUs (AMD EPYC)."]}}